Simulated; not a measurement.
{"formula": "Na5Np3O12", "space_group": "P-62m", "property": "orbital make-up of the electronic states", "method": {"name": "r²SCAN+U (U = 1 eV on Np), with Löwdin's projections of the states", "program": "dft", "known_error": "We haven't tested it with a U on an f shell, and without a U another choice of orbitals often changes a share by 10 to 60% of itself, and typically moves a centre by 0.1 eV, or by 0.3 for an early metal's d and 0.7 for a metal's p."}, "notes": ["The DFT code projects the states on free atoms' orbitals, made orthogonal by Löwdin's method, and our own script averages over energy, so counts and shares are approximate.", "A shell's centre is the mean energy of the middle 80% of its filled states, over all its element's atoms, and its marks are the means around their 10% and 90% points. Its count includes its share of the bonds, so a formally empty shell has one too.", "What a shell has below the lowest energy that is counted, as in the 2s bands of N, O and F, is left out, so its count can be short.", "Energies are from the Fermi level, and states are counted down to −12 eV. A shell may have gaps between its marks, so its centre is a mean and needn't be a level. Weight in a distant band can pull a mark far out, and the centre too.", "The U lowers the filled states of the shell that it acts on and raises the empty ones, so these figures depend on its size.", "In reality the 5f states of Np are much changed by spin–orbit coupling and by correlation, which are left out, so their figures are only a rough guide.", "Densities of states are of both spins, and are converged to about 5%, except beside narrow peaks and in dips. Those at the Fermi level are averaged over about 0.1 eV, so beside a steep edge they take in its tail.", "The rest of the states lies in shells that aren't named, such as most elements' outer s, or in no orbital, as between the atoms. Most metals' empty p shells aren't projected on, so their neighbours' counts and shares take in part of that weight.", "The d shell of Np is wide enough to take in part of the neighbours' states, so its weight in the filled states and at the Fermi level can be too high.", "The remaining notes are on the crystal's structure and ground state.", "The ground state's moments on neptunium are the spins alone, without the orbital moments that spin–orbit coupling brings. The real moments on neptunium, and their order, may be quite different, or they may vanish.", "r²SCAN+U can choose the wrong magnetic order, or give one to a crystal that really has none.", "With a U, an order of the f orbitals can distort a crystal far more than it really does."], "caution": "The crystal's structure or ground state is in some doubt; see the notes after the results.", "structure": {"cell": {"a": 9.571, "c": 6.934}, "sites": [["Na", "4h", "1/3", "2/3", 0.2484], ["Na", "6i", 0.2902, 0, 0.2505], ["Np", "3f", 0.6652, 0, 0], ["Np", "3g", 0.6651, 0, 0.5], ["O", "6i", 0.5319, 0, 0.2555], ["O", "6i", 0.799, 0, 0.2557], ["O", "6j", 0.216, 0.442, 0], ["O", "6k", 0.2169, 0.4426, 0.5]], "relaxed_in": "r²SCAN+U (U = 1 eV on Np)", "starting_structure": "a calculated one from the Alexandria database"}, "values": {"filled_shells": {"Np 6d": {"electrons_per_atom": 1.7, "centre_eV": -4.2, "lower_mark_eV": -5.1, "upper_mark_eV": -2.6}, "Np 5f": {"electrons_per_atom": 3.6, "centre_eV": -2.41, "lower_mark_eV": -3.9, "upper_mark_eV": -0.7}, "O 2p": {"electrons_per_atom": 4.6, "centre_eV": -3.04, "lower_mark_eV": -4.6, "upper_mark_eV": -1.5}}, "states_at_the_fermi_level_per_eV_per_atom": 0.36, "mean_states_per_eV_per_atom_in_ranges_from_the_fermi_level": {"−1.5 to 0 eV": 0.27, "−0.3 to 0 eV": 0.083, "0 to 0.3 eV": 0.17, "0 to 1.5 eV": 0.21}, "shares_at_the_fermi_level_percent": {"Np 5f": 93, "O 2p": 6, "the rest": 1}, "states_at_the_fermi_level_per_eV_per_atom_of_its_element": {"Np 6d": 0.002, "Np 5f": 2.21, "O 2p": 0.037}}, "ground_state": {"method": "r²SCAN+U", "program": "dft", "energy_above_hull_meV_per_atom": 48, "magnetic_order": "ferromagnetic", "kind_of_order_is_decided_in_this_method": false}, "notes_on_the_results": {"notes": ["Within 1.5 eV of the Fermi level the density of states, per eV and atom and averaged over about 0.1 eV, is highest (1.13) at +1.45 eV. Unaveraged, it is under 0.002, as in a gap or a very light band, from about +0.12 to +1.17 eV.", "The remaining notes are on the crystal's structure and ground state.", "The crystal's relaxation began in space group P-62m with 20 atoms in the primitive cell, and didn't keep that symmetry.", "The magnetic order is undecided, since the runs disagree on how the lowest states rank.", "The electrons with a U may settle in several states, and this is the lowest that a search found in this cell.", "The ground state's Fermi level lies less than 0.1 eV above a gap of about 0.5 eV, with 1 electron between them for every 40 atoms, and about 0.1 eV below a gap of about 1.1 eV, with 2 holes between them for every 40 atoms.", "The crystal comes out as a metal with its U, which suits insulators: a U favours moments, and an order of charges or orbitals that would open a gap can be missed."]}, "run_times": {"this_property": ["r²SCAN+U single point with density of states (40 atoms, 5×5×5 k-mesh, 640-point k-mesh for the density of states, spin-polarised): 8.9 min on 16 vCPUs (Intel Xeon)."]}}